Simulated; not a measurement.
{"formula": "EuAu2", "space_group": "Imma", "property": "plasma frequency and Fermi velocity", "method": {"name": "r²SCAN", "program": "The DFT code and BoltzTraP2 26.3.1", "known_error": "In our tests on 28 metals, its plasma frequencies missed the measured ones by 13% in the median and were mostly too high, most of all in the magnets Fe and FeSn, at 1.7 and 2.6 times the measured."}, "notes": ["BoltzTraP2 interpolated the bands from 1619 irreducible k-points. The sums over the Fermi surface are at 300 K, without spin–orbit coupling. The plasma frequency is Drude's, unscreened. All electrons are taken to have one mean free path λ, which isn't calculated. Correlations that make electrons heavier are left out.", "These are the figures of the magnetic order that is given, and can change much with that order.", "The remaining notes are on the crystal's structure and ground state.", "r²SCAN puts Eu's filled 4f levels too high, which narrows the gap of a compound of divalent Eu or closes it, and its volume can be 5% too small.", "r²SCAN can choose the wrong magnetic order in a metal."], "caution": "The crystal's structure or ground state is in some doubt; see the notes after the results.", "structure": {"cell": {"a": 4.72, "b": 7.283, "c": 8.223}, "sites": [["Eu", "4e", 0, 0.25, 0.0361], ["Au", "8h", 0, 0.0397, 0.6636]], "relaxed_in": "r²SCAN", "starting_structure": "a calculated one from the Materials Project"}, "values": {"plasma_frequency_eV": 4.04, "rms_fermi_velocity_1e5_m_per_s": 6.06, "resistivity_times_mean_free_path_1e-16_ohm_m2": 19.9, "lowest_plasma_frequency_eV": 3.53, "highest_plasma_frequency_eV": 4.43, "resistivity_times_mean_free_path_along_best_axis_1e-16_ohm_m2": 16.1, "resistivity_times_mean_free_path_along_worst_axis_1e-16_ohm_m2": 26.8, "spin_polarisation_of_current_percent": -23}, "ground_state": {"method": "r²SCAN", "program": "dft", "energy_above_hull_meV_per_atom": 0, "magnetic_order": "ferromagnetic"}, "notes_on_the_results": {"notes": ["The plasma frequency is 4.43 eV along a, 4.12 along c and 3.53 along b, with a root mean square of 4.04.", "The resistivity times λ is 16.1 × 10⁻¹⁶ Ω m² along a, 19.3 along c and 26.8 along b, with a harmonic mean of 19.9.", "The mean plasma frequency is 2.51 eV for the majority spin and 3.17 eV for the minority spin, which add in squares. In these sums the two spins have 0.27 and 0.13 states per eV and atom, with root-mean-square velocities of 4.55 and 8.44 × 10⁵ m/s. With one relaxation time, the current's spin polarisation is 23%, in favour of the minority spin.", "The remaining notes are on the crystal's structure and ground state.", "Spin–orbit coupling takes the ground state's density of states at the Fermi level from 0.42 to 0.59 per eV per atom. So large a change may come from a sharp peak, and is then unreliable."]}, "run_times": {"this_property": ["r²SCAN single point with band energies, 11 runs (6 atoms, 768 k-points, spin-polarised): from 16 s (bands at 106 k-points) to 29 s (bands at 405 k-points) on 16 vCPUs (AMD EPYC), summing to 4.4 min.", "BoltzTraP2, band interpolation and Boltzmann transport, 4 runs (6 atoms): from 24 s (20 bands, 106 irreducible k-points) to 51 s (21 bands, 1,619 irreducible k-points) on 4 vCPUs (AMD EPYC), summing to 2.1 min.", "Together these used 79 vCPU-minutes."]}}